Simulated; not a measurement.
{"formula": "Rh2Pd3Pt3", "space_group": "Immm", "property": "electric field gradients and quadrupole couplings", "method": {"name": "r²SCAN", "program": "our DFT code", "known_error": "These runs use our DFT code's usual PAW data, as the ground state did."}, "notes": ["The gradients are for atoms at rest. Vzz is the tensor's principal value of largest size. A coupling is the size of eQVzz/h, for the isotope's tabulated quadrupole moment Q (Stone, IAEA, INDC(NDS)-0833, 2021). A site's number counts its element's sites in the structure's order.", "Spin–orbit coupling is left out, which can move the gradients at and beside Pt. In our tests it moved some heavy elements' by next to nothing, and Bi's in Bi₂Se₃ by over half.", "The gradients are those of the magnetic state, whose order, uneven filling of the orbitals or slight distortion can give a site a gradient or an asymmetry that the structure's symmetry forbids. Where it makes a site's atoms differ, the largest is given. An NQR line leaves out the hyperfine field of that order, which would split it.", "The remaining notes are on the crystal's structure and ground state.", "The magnetic orders were compared without spin–orbit coupling, which is strong on Rh, and can change which is lowest.", "r²SCAN can give a metal moments that are too large, or that the real one lacks, and can choose the wrong order."], "caution": "Some of these results are doubtful; see the notes after them.", "values": {"sites": {"Rh": {"Vzz_1e21_V_per_m2": -1.98, "asymmetry": 0.29}, "Pd1": {"Vzz_1e21_V_per_m2": 0.88, "asymmetry": 0.69, "isotope": "105Pd", "quadrupole_coupling_size_MHz": 14.0, "highest_NQR_line_MHz": 3.91}, "Pd2": {"Vzz_1e21_V_per_m2": 0.29, "asymmetry": 0.56, "isotope": "105Pd", "quadrupole_coupling_size_MHz": 4.68, "highest_NQR_line_MHz": 1.33}, "Pt1": {"Vzz_1e21_V_per_m2": -2.77, "asymmetry": 0.16, "Vzz_axis": "along b"}, "Pt2": {"Vzz_1e21_V_per_m2": -1.04, "asymmetry": 0.17, "Vzz_axis": "along b"}}}, "structure": {"cell": {"a": 3.872, "b": 3.915, "c": 15.676}, "sites": [["Rh", "4i", 0, 0, 0.2502], ["Pd", "2a", 0, 0, 0], ["Pd", "4j", 0.5, 0, 0.1278], ["Pt", "2c", 0.5, 0.5, 0], ["Pt", "4j", 0.5, 0, 0.372]], "relaxed_in": "r²SCAN", "starting_structure": "a calculated one from the Alexandria database"}, "ground_state": {"method": "r²SCAN", "program": "our DFT code", "energy_above_hull_meV_per_atom": 19, "magnetic_order": "ferromagnetic"}, "notes_on_the_results": {"notes": ["By Löwdin's projections in our DFT code, Pt1's d orbitals hold 8.99 electrons, and dxy + dx²−y² − (dxz + dyz)/2 − dz² is −0.07, with z along the axis of Vzz; Pt2's d orbitals hold 8.93 electrons, and dxy + dx²−y² − (dxz + dyz)/2 − dz² is −0.05, with z along the axis of Vzz. These counts move charge from anions to cations, so they compare only between sites with like neighbours, and to about 0.03 electron. A positive imbalance makes Vzz more positive, but uneven p orbitals, which aren't counted, often outweigh it.", "The gradient at Pd1, Pd2, Pt1 and Pt2 is what is left of large parts that cancel. In our repeats of gradients over 0.3 × 10²¹ V/m² that passed our other checks, our DFT code's and VASP's sizes differed by over a quarter at 3 of 36 sites of Pd.", "At Rh, Pd1 and Pd2, a coarser mesh of k-points may change the gradient by up to a quarter, or by 0.04 × 10²¹ V/m² where it is small.", "We haven't compared a gradient at Pt1 and Pt2 with measurement, so the known error doesn't cover it."]}, "run_times": {"this_property": ["Our DFT code, r²SCAN single point with electric field gradients, 3 runs (8 atoms, 3,456 k-points, spin-polarised): 78 s to 2.8 min each on 16 vCPUs (Intel Xeon), summing to 5.6 min.", "Our DFT code, r²SCAN search for the lowest filling of the orbitals with electric field gradients (8 atoms, 3,456 k-points, spin-polarised): 4.0 min on 16 vCPUs (Intel Xeon).", "Our DFT code, r²SCAN single point with electric field gradients on a coarser k-mesh as a check, 3 runs (8 atoms, 1,600 k-points, spin-polarised): 61 to 89 s each on 16 vCPUs (Intel Xeon), summing to 3.6 min.", "Our DFT code, r²SCAN search for the lowest filling of the orbitals with electric field gradients on a coarser k-mesh as a check (8 atoms, 1,600 k-points, spin-polarised): 80 s on 16 vCPUs (Intel Xeon).", "Our DFT code, r²SCAN single point (8 atoms, 800 k-points, spin-polarised): 39 s on 16 vCPUs (AMD EPYC).", "Together these used 4.1 vCPU-hours."]}}